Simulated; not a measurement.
{"formula": "SrSiO3", "space_group": "C2/c", "property": "point defect", "of": {"defect": "Al on Si's site", "site": ["Si", "8f", 0.1239, 0.4579, 0.2463]}, "method": {"name": "r²SCAN supercell at one k-point, searched from several starting structures in PBEsol, corrected for its size, and set against HSE06's band edges", "program": "VASP 6.6.1, with our DFT code for the band edges and the permittivity, and pydefect 0.10.1 for the correction", "known_error": "Twenty-four acceptors' levels were 0.26 eV from measured ones on average, and mostly too deep, and localised holes were up to 0.8 eV too deep; formation energies were 0.5 eV off for Schottky and Frenkel pairs, nearly all in halides, and a like calculation of neutral oxygen vacancies was 0.8 eV off."}, "notes": ["The remaining notes are on the crystal's structure and ground state.", "The gap in r²SCAN is typically 20 to 30% too narrow, by our tests."], "caution": "Some of these results are doubtful; see the notes after them.", "values": {"host_band_gap_eV": 6.42, "stable_charges": [0, -1], "further_charges_may_be_stable": true, "transition_levels": [{"charges": "0/-1", "above_valence_band_eV": 2.15, "below_conduction_band_eV": 4.27, "kind": "hole localised at the defect"}], "formation_energy_with_fermi_level_at_valence_band_top_eV": {"+1": 2.04, "0": 1.38, "-1": 3.52}, "formation_energy_with_fermi_level_in_mid_gap_eV": 0.31, "growth_for_these_energies": {"favours_the_defect": "most", "chemical_potentials_from_elements_at_0_K_eV": {"Al": -6.79, "Si": -7.43}, "in_equilibrium_with": ["O₂ gas at 1000 K and 1 bar", "solid Sr₂SiO₄ from the Materials Project", "solid Sr₂Al₂SiO₇ from the Materials Project"]}, "unpaired_electrons": {"0": 1, "-1": 0}, "capture_of_a_carrier": {"charge_before": 0, "captures": "electron", "zero_phonon_line_eV": 4.27, "relaxation_energy_eV": 1.45, "mean_phonon_energy_meV": 56, "huang_rhys_factor": 25.7, "classical_barrier_to_nonradiative_capture_eV": 1.37, "emission_peak_if_radiative_eV": 2.82, "emission_width_at_300_K_eV": 0.75}}, "structure": {"cell": {"a": 12.346, "b": 7.152, "c": 10.892, "beta": 111.61}, "sites": [["Sr", "4c", 0.25, 0.25, 0], ["Sr", "8f", 0.0869, 0.2404, 0.4991], ["Si", "4e", 0, 0.8316, 0.25], ["Si", "8f", 0.1239, 0.4579, 0.2463], ["O", "4e", 0, 0.3686, 0.25], ["O", "8f", 0.0472, 0.0654, 0.8892], ["O", "8f", 0.1067, 0.3105, 0.7482], ["O", "8f", 0.127, 0.4079, 0.105], ["O", "8f", 0.2224, 0.4059, 0.3846]], "relaxed_in": "r²SCAN", "starting_structure": "a measured one from the Crystallography Open Database"}, "ground_state": {"method": "r²SCAN", "program": "our DFT code", "energy_above_hull_meV_per_atom": 0, "magnetic_order": "none"}, "notes_on_the_results": {"notes": ["Charges from +3 to −1 were calculated, in a supercell of 90 atoms whose images lie 10.9 Å apart. There, at one mean-value k-point, away from Γ, VASP relaxed 17 defect structures with PBEsol, and then, with r²SCAN, the best at each charge that the defect held. A relaxation stops, often at its first step in the second functional, once it is predicted to gain under 4 meV more in the first or 8 meV in the second, and that gain is counted. One that runs out of steps may have up to 50 meV left. The size correction (after Kumagai and Oba) uses a static permittivity of 6.4 to 7.6 by axis. Of two sites it is on the one that is lowest at a charge of −1, by 0.04 eV in PBEsol. Its other charges were started only there, and on another site its levels may differ.", "Aligned by the mean electrostatic potential, HSE06's valence-band top lies 0.80 eV below r²SCAN's, and its conduction-band bottom 0.29 eV above r²SCAN's, whose gap is 5.32 eV with the supercell's settings. Unless it is said below, a deep level stays put while those edges move, so its depth changes by that edge's shift.", "At the level (0/−1) the hole is localised on a single O (one with 1 Al and 3 Sr neighbours). Its energy is taken from the orbital that it empties, in the distorted cell with that orbital filled, since r²SCAN would spread it out, and moves with the valence-band top from r²SCAN to HSE06. It isn't known whether the defect can turn positive, since no starting structure put a second hole into the first one's distortion.", "At a charge of −1, it has 4 O at 1.72 to 1.79 Å, where Si had 4 O at 1.59 to 1.67 Å. At a charge of 0 the defect has the localised hole. 88% of its orbital is on one O. The O's bond to Al, of 1.72 Å, lengthens by 0.05 Å, and its 3 bonds to Sr, of 2.37 to 2.57 Å, lengthen by between 0.12 and 0.47 Å. The O moves 0.30 Å relative to those neighbours.", "At a charge of +1 it or the atoms near it can rearrange, but the best such structure that was found misses being stable by 0.67 eV where it comes nearest: it has 4 O at 1.69 to 1.73 Å, where Si had 4 O at 1.59 to 1.67 Å, and 2 O atoms have moved 0.8 to 0.9 Å off their sites.", "At a charge of 0 the defect can capture an electron from the conduction-band bottom, which frees 4.27 eV. The atoms then move, by 4.0 amu^½ Å in mass-weighted distance, and give 1.45 eV to phonons, so the emission peaks at 2.82 eV. Of that relaxation, 0.43 eV is the correction for the cell's size, mostly for the ions' polarisation beyond it. The motion and its forces are only those within the cell. By the forces that set off that motion, the phonons' mean energy is 56 meV, and so the Huang–Rhys factor is 26. That makes the band 0.67 eV wide at half its height in the cold, and 0.75 eV at 300 K. The two states' parabolas cross 1.4 eV up, which is the classical barrier to capture without light. Any error in HSE06's gap passes into these energies. Stiff modes rule the phonons' mean energy, so the Huang–Rhys factor is a lower bound. In our tests in GaN, this method's emission peaks were 0.15 to 0.9 eV too low.", "By this method a hole also traps itself in the perfect crystal, by 0.90 eV, so no more than the rest of its depth binds it to the defect.", "O₂ is taken as no richer than at 1000 K and 1 bar, and all else is at 0 K. With the Fermi level less than 2.90 eV below the conduction-band bottom its energy is below zero, so it would form until it had pushed the Fermi level back.", "Only the nearest neighbours are listed, so longer bonds may be left out. HSE06 often makes so wide a gap too narrow, by a few tenths of an eV or, in the widest, by over 2 eV, so levels may lie further from one edge or both than is given, and one just inside the true gap may be missed. The edges' error also passes into the formation energies of charged states, and of those with a shallow or localised carrier."]}, "run_times": {"this_property": ["Our DFT code, r²SCAN single point (30 atoms, 24 k-points): 13 s on 4 vCPUs (AMD EPYC).", "Our DFT code, HSE06 single point with band energies (30 atoms, 15 k-points, bands at 1 k-point): 87 s on 16 vCPUs (AMD EPYC).", "Our DFT code, r²SCAN single point with band energies (30 atoms, 48 k-points, bands at 4 k-points): 8 s on 16 vCPUs (AMD EPYC).", "Our DFT code, r²SCAN DFPT Γ-point phonons, permittivity and Born charges with their ground state (30 atoms, 24 k-points, further k-points of its own for the field's response): 66 s on 16 vCPUs (AMD EPYC).", "pydefect, finite-size charge corrections, 25 runs: 2 to 3 s each on 4 vCPUs, summing to 54 s.", "Its runs, timed or not, include those on the perfect crystal, and any on an element, but not those behind its hull of competing phases."]}}